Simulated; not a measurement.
{"formula": "Ca4Ir0.75Pd0.25O6", "space_group": "R-3c", "property": "random alloy", "of": {"alloy": "Ca4Ir1-xPdxO6", "x": 0.25}, "method": {"name": "r²SCAN on a special quasirandom cell of 88 atoms, at 0 K and without the entropy of mixing; the gap is HSE06's without spin–orbit coupling, from that cell's highest filled level to its lowest empty one", "program": "The DFT code, and icet 4.0 for the arrangement", "known_error": "In our one test on a magnet of a 4d or 5d metal HSE06's gap was about 2 eV wider than the measured one, and in 44 magnetic insulators of 3d metals it missed by 0.7 eV on average."}, "notes": ["The gap is that of one small arrangement, whose outermost levels may lie on a few atoms, so it can differ in a larger cell.", "In our tests two codes' mixing energies differed by up to 1.3 meV per atom, which here would be 0.08 eV in the interaction parameter.", "Without a U, r²SCAN's gap in a compound with moments on an open d shell can be several times too narrow, or missing.", "HSE06 can hold up the moments of an open d shell, and open a false gap in a compound that is really a metal, or make a real gap far too wide.", "r²SCAN can choose the wrong magnetic order for an end member, or give one to a crystal that really has none.", "Spin–orbit coupling is left out, though it is strong on Ir, and can change or remove the moments, and with them the order and any gap.", "The cell holds only 2 Pd atoms, so it is a rough stand-in for a random alloy.", "The distances are means over each shared site's 6 nearest atoms."], "values": {"band_gap_eV": 1.42, "mixing_energy_meV_per_atom": 0.4, "interaction_parameter_eV_per_shared_site": 0.023, "formation_energy_eV_per_atom": -2.582, "net_spin_moment_μB_per_atom": 0.07, "mean_sizes_of_spin_moments_in_atomic_spheres_μB": {"Ir": 0.46}, "density_g_per_cm3": 5.08, "volume_Å3_per_atom": 12.7, "volume_above_vegards_law_percent": 0.0, "mean_nearest_neighbour_distances_Å": {"Ir–O": 2.03, "Pd–O": 2.02}}, "structure": {"cell": {"a": 9.316, "c": 11.153}, "sites": [["Ca", "6a", 0, 0, 0.25], ["Ca", "18e", 0.3626, 0, 0.25], [{"Ir": 0.75, "Pd": 0.25}, "6b", 0, 0, 0], ["O", "36f", 0.0324, 0.1918, 0.3958]], "relaxed_in": "r²SCAN", "starting_structure": "one between the relaxed Ca4IrO6 and Ca4PdO6, both begun in the structure of Ca4IrO6, which is a measured one from the Crystallography Open Database"}, "ground_state": {"method": "r²SCAN", "program": "dft", "energy_above_hull_meV_per_atom": 42}, "notes_on_the_results": {"notes": ["Among measured and predicted phases the hull is of CaO (Fm-3m), Ca5Ir3O12 (P-62m) and CaPd3O4 (Pm-3n), and lies 42 meV per atom below the end members in this structure, from which the mixing energy is taken.", "The cell's spins were started in the ferromagnetic order that was found for Ca4IrO6. No other start was tried, so a lower state may exist, and a real alloy's spins may be disordered. The mixing energy is taken from each end member's own lowest state, which for Ca4PdO6 has no moments.", "The structure is the supercell's average, in Ca4IrO6's symmetry, and the atoms lie up to 0.04 Å from its sites. A learned potential took the relaxation's first steps, and DFT finished it.", "The formation energy is relative to fcc Ca, fcc Ir, fcc Pd (ferromagnetic in r²SCAN, unlike the real metal; the moments lower that metal by about 10 meV per Pd atom) and O₂ molecules."]}, "run_times": {"this_property": ["r²SCAN single point, 3 runs (22 atoms): from 9 s (108 k-points, light settings) to 14 s (80 k-points, spin-polarised, light settings) on 4 vCPUs (AMD EPYC), summing to 35 s.", "r²SCAN single point, 23 runs (spin-polarised): from 8 s (22 atoms, 108 k-points, light settings) to 2.8 min (44 atoms, 216 k-points) on 16 vCPUs (AMD EPYC), summing to 13 min.", "r²SCAN relaxation, 6 runs (spin-polarised): from 18 s (22 atoms, 128 k-points, 5 steps) to 2.1 min (44 atoms, 72 k-points, 7 steps) on 16 vCPUs (AMD EPYC), summing to 6.3 min.", "r²SCAN single point with band energies, 4 runs (22 atoms, 320 k-points, spin-polarised): from 33 s (bands at 10 k-points) to 56 s (bands at 218 k-points) on 16 vCPUs (AMD EPYC), summing to 2.9 min.", "r²SCAN single point with density of states (22 atoms, 100 k-points, 800-point k-mesh for the density of states, spin-polarised): 75 s on 16 vCPUs (AMD EPYC).", "r²SCAN+SOC single point with density of states (22 atoms, 100 k-points, 800-point k-mesh for the density of states): 11 min on 16 vCPUs (AMD EPYC).", "r²SCAN+SOC single point with band energies, 2 runs (22 atoms, 100 k-points): 3.4 min (bands at 15 k-points) and 6.8 min (with a search for the band edges over many further k-points) on 16 vCPUs (AMD EPYC).", "The learned potential PET-MAD, first guess at the structure, which DFT may not use (22 atoms): 15 s on 4 vCPUs (Intel Xeon).", "r²SCAN single point, 2 runs (22 atoms): 21 s (128 k-points) and 23 s (32 k-points, spin-polarised) on 4 vCPUs (Intel Xeon).", "r²SCAN single point (88 atoms, 96 k-points, spin-polarised): 16 min on 16 vCPUs (Intel Xeon).", "r²SCAN relaxation (22 atoms, 32 k-points, 4 steps): 14 s on 4 vCPUs (Intel Xeon).", "r²SCAN relaxation (88 atoms, 48 k-points, spin-polarised, 6 steps): 15 min on 16 vCPUs (Intel Xeon).", "r²SCAN single point with band energies, 3 runs: from 18 s (22 atoms, 32 k-points, bands at 42 k-points) to 42 min (88 atoms, 96 k-points, bands at 121 k-points, spin-polarised) on 16 vCPUs (Intel Xeon), summing to 65 min.", "r²SCAN single point with band energies (22 atoms, 32 k-points, bands at 16 k-points): 18 s on 4 vCPUs (Intel Xeon).", "The learned potential PET-OMat, relaxations of the shaken end members, with the choice of their supercell (88 atoms): 43 s on 4 vCPUs (Intel Xeon).", "icet and the learned potential PET-OMat, search for a special quasirandom structure, and its relaxation to start DFT from (88 atoms): 32 s on 4 vCPUs (AMD EPYC).", "HSE06 single point with band energies (88 atoms, 8 k-points, bands at 3 k-points, spin-polarised): 15 min on 32 vCPUs (Intel Xeon).", "Together these used 46 vCPU-hours.", "Of these, the runs added for a random alloy's supercell (methods run: r²SCAN, a learned potential, HSE06) used 40 vCPU-hours.", "A calculation may also rest on runs that weren't added for it.", "Its runs, timed or not, include those on its pure end members."]}}